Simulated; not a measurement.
{"material": "amorphous Si₇₀Al₃₀ oxynitride with 26% N", "nominal_atomic_percent": {"Al": 11.38, "N": 16.14, "O": 45.94, "Si": 26.54}, "how_its_cells_were_made": "The learned potential PET-MAD-S 1.6 cooled 6 melts of about 101 atoms (starting temperature 3900 to 4400 K) at 86 to 97 K/ps, with its pressure corrected to DFT's, to 45% of their starting temperature, and then to 300 K in a few ps. VASP, in r²SCAN+rVV10 without spin, then relaxed each glass's atoms and volume at 0 K. Springs kept the hot anions from pairing. So fast a quench leaves more disorder than a real glass has, and the composition may really crystallise or unmix.", "cell": "Number 1 of 6. One cell's values scatter about the glass's.", "atoms_in_the_cell": {"Al": 12, "N": 16, "O": 46, "Si": 26}, "structure": {"method": "A learned potential's quench, last relaxed in r²SCAN+rVV10 by our DFT code.", "cubic_cell_side_angstrom": 10.523, "positions_angstrom": {"Al": [[8.4, 0.73, 1.2], [1.42, 1.39, 4.27], [1.34, 0.98, 6.91], [8.85, 0.43, 5.58], [0.72, 10.37, 9.34], [5.52, 5.41, 9.96], [2.33, 4.93, 3.5], [8.03, 4.89, 4.89], [6.65, 2.52, 9.83], [0.68, 2.64, 1.87], [4.04, 9.66, 8.04], [1.9, 7.76, 3.77]], "N": [[8.05, 4.16, 3.09], [3.1, 7.95, 7.61], [1.59, 5.61, 10.23], [1.57, 2.76, 5.97], [4.24, 4.45, 0.4], [2.64, 3.12, 9.14], [6.39, 6.99, 9.32], [2.01, 6.42, 2.58], [9.03, 9.23, 4.96], [3.64, 4.14, 4.57], [0.29, 0.44, 5.42], [0.24, 1.52, 8.52], [5.76, 8.46, 1.19], [7.07, 8.2, 6.48], [7.06, 0.27, 2.4], [0.15, 2.89, 3.69]], "O": [[4.01, 9.61, 9.77], [9.33, 2.07, 1.84], [4.15, 3.06, 6.94], [8.5, 6.53, 4.8], [1.61, 1.18, 2.43], [2.89, 0.47, 4.68], [0.47, 3.07, 0.22], [1.8, 0.44, 0.02], [6.89, 0.16, 5.44], [5.56, 2.1, 4.25], [6.63, 5.74, 1.06], [9.9, 9.32, 9.55], [9.26, 5.53, 9.46], [8.53, 0.73, 7.27], [5.83, 10.0, 8.08], [5.27, 3.99, 2.64], [4.61, 9.68, 6.1], [0.83, 9.06, 3.42], [1.03, 8.14, 5.69], [0.5, 4.25, 8.29], [5.26, 6.4, 6.91], [8.4, 7.75, 0.67], [0.54, 7.8, 0.76], [6.9, 8.2, 3.63], [4.01, 5.61, 8.89], [1.12, 5.11, 4.76], [0.52, 6.99, 8.06], [6.83, 3.0, 0.96], [3.09, 0.81, 7.77], [2.75, 5.32, 6.79], [8.6, 3.18, 8.24], [7.75, 5.69, 7.34], [9.53, 9.98, 1.42], [5.2, 2.0, 9.12], [3.27, 7.45, 0.48], [3.42, 9.75, 1.74], [6.36, 4.47, 5.16], [8.11, 1.33, 9.89], [9.34, 3.96, 5.65], [3.89, 1.79, 1.33], [1.2, 9.7, 7.75], [2.41, 3.66, 2.2], [6.74, 4.27, 9.28], [5.2, 10.12, 3.64], [8.22, 1.67, 4.29], [3.45, 8.29, 4.27]], "Si": [[8.17, 4.71, 8.56], [0.94, 2.95, 9.22], [0.34, 3.78, 5.18], [3.94, 3.38, 1.62], [9.74, 8.69, 0.51], [4.14, 8.81, 0.59], [2.97, 3.84, 6.09], [6.88, 7.38, 0.38], [0.34, 5.69, 9.03], [3.85, 2.21, 8.29], [1.84, 6.82, 0.96], [5.23, 3.69, 4.37], [9.01, 1.62, 8.47], [0.14, 9.33, 4.84], [2.71, 0.62, 1.33], [6.65, 6.93, 7.58], [7.91, 7.98, 4.94], [3.9, 9.77, 4.62], [2.99, 4.67, 9.82], [6.28, 9.29, 2.61], [6.86, 4.29, 1.92], [9.0, 2.76, 3.29], [3.76, 6.41, 7.44], [6.22, 9.67, 6.58], [1.46, 8.12, 7.31], [6.61, 0.91, 3.95]]}}, "density": {"method": "The volume that VASP's r²SCAN+rVV10 gave after the learned potential's quench.", "known_error": "It was 4% from the measured density (root mean square) in 45 oxide glasses and dense films.", "g_per_cm3": 2.87}, "thermal_conductivity": {"method": "Calculated by the harmonic theory of Allen and Feldman, in r²SCAN+rVV10 without spin, by our plane-wave PAW DFT code. That relaxed the cell's atoms again at its volume, to 0.003 eV/Å, and found its force constants by perturbation theory, at 500 eV and Γ. They were interpolated to 4×4×4 wavevectors, with the long-ranged forces of the Born charges. A mode's diffusivity sums its couplings to the others by the heat flux, and we gave that sum's delta function a Gaussian's standard deviation of 1.6 meV, which is four spacings of the lower half of the modes. The modes have Bose–Einstein statistics, and the structure is frozen at every temperature. Anharmonicity, the long free paths of sound waves, any electrons' heat and a film's interfaces are left out.", "known_error": "It usually reads low, and it failed its check on films. For about 55 bulk oxide glasses at room temperature, it gave a median 0.8 of the measured value, and 0.65 to 1.1 for eight in ten. About a quarter of those were measured as diffusivities, which we multiplied by our own heat capacities. For 19 oxide and nitride films the median was 0.8 too, but that range was 0.5 to 1.6, and it predicted the changes between one laboratory's films no better than assuming none. In–Zn and In–Ga–Zn oxides read 0.45 to 0.75, and no oxide of Hf or Zr could be checked. Other temperatures are nearly unchecked, and the cold values can be much lower still, as Si₃N₄'s was at 100 K.", "cautions": ["Some of these results are doubtful; see the notes after them."], "at_300_k_w_per_m_k": 1.21, "along_x_y_and_z_at_300_k_w_per_m_k": [1.29, 1.21, 1.13], "by_temperature_w_per_m_k": {"100 K": 0.499, "150 K": 0.763, "200 K": 0.959, "250 K": 1.1, "300 K": 1.21, "400 K": 1.36, "500 K": 1.44, "600 K": 1.5}, "notes_on_the_results": {"cautions": ["In this cell, halving or doubling the Gaussian changes the value at 100 K by 11%."]}}, "dielectric_response": {"method": "Perturbation theory in r²SCAN+rVV10 by our DFT code, on a shifted 2×2×2 mesh, with the ions' part from the harmonic modes at Γ. One soft mode can dominate that part in a cell.", "known_error": "These weren't themselves checked against measurements. In 356 oxide cells both constants were a median 2% above those of a method in VASP, whose static constant erred by about 25% against measured oxides. That one was 1.6 to 1.8 times too high for five of nine films with much La or Zr, and only 0.4 to 0.6 of the four highest measured constants, those of Nb₂O₅, SrTa₂O₆, LaLuO₃ and a bismuth borate.", "electronic_dielectric_constant": 2.9, "static_dielectric_constant": 6.84, "mean_born_charges_e": {"Al": 2.81, "N": -2.15, "O": -1.83, "Si": 3.26}}, "run_times": ["r²SCAN+rVV10 relaxation, perturbation theory with a field and Allen–Feldman sums in our DFT code (100 atoms): 226 s on 16 vCPUs (AMD EPYC)."]}